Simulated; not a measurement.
{"formula": "Ba3Al(BO3)3", "space_group": "R-3", "property": "point defect", "of": {"defect": "interstitial O"}, "method": {"name": "r²SCAN supercell at one k-point, searched from several starting structures in PBEsol, relaxed in VASP, given its energies by single points in our DFT code, corrected for its size, and set against HSE06's band edges", "program": "VASP 6.6.1 for the supercells' structures, with our DFT code for their energies, our DFT code for the band edges and the permittivity, and pydefect 0.10.1 for the correction", "known_error": "This sort of defect wasn't checked systematically, but donors' levels deeper than 0.1 eV were 0.4 eV from measured ones on average, and anion vacancies' 0.6 eV; formation energies were 0.5 eV off for Schottky and Frenkel pairs, nearly all in halides, and a like calculation of neutral oxygen vacancies was 0.8 eV off. All those tests but the oxygen vacancies' had VASP's energies for the supercells, and not our DFT code's. The cells weren't relaxed again in our DFT code, which would usually change the energies only slightly. A capture's relaxation and emission peak are more sensitive to that."}, "notes": ["Charges from +2 to −2 were calculated, in a supercell of 128 atoms whose images lie 12.6 Å apart. There, at one mean-value k-point, away from Γ, VASP relaxed 16 defect structures with PBEsol, and then, with r²SCAN, the best at each charge that the defect held. A relaxation stops, often at its first step in the second functional, once it is predicted to gain under 4 meV more in the first or 8 meV in the second, and that gain is counted. One that runs out of steps may have up to 50 meV left. The size correction (after Kumagai and Oba) uses a static permittivity of 10.1 to 10.5 by axis.", "The remaining notes are on the crystal's structure and ground state.", "The gap in r²SCAN is typically 20 to 30% too narrow, by our tests."], "caution": "Some of these results are doubtful; see the notes after them.", "values": {"host_band_gap_eV": 6.34, "stable_charges": [1, 0, -1, -2], "transition_levels": [{"charges": "+1/0", "above_valence_band_eV": 1.09, "below_conduction_band_eV": 5.25}, {"charges": "0/-1", "above_valence_band_eV": 2.33, "below_conduction_band_eV": 4.01}, {"charges": "-1/-2", "above_valence_band_eV": 2.65, "below_conduction_band_eV": 3.69}], "formation_energy_with_fermi_level_at_valence_band_top_eV": {"+1": 1.46, "0": 2.55, "-1": 4.88, "-2": 7.53}, "formation_energy_with_fermi_level_in_mid_gap_eV": 1.19, "growth_for_these_energies": {"favours_the_defect": "most", "chemical_potentials_from_elements_at_0_K_eV": {"O": -1.1}, "in_equilibrium_with": ["O₂ gas at 1000 K and 1 bar"]}, "opposite_growth": {"chemical_potentials_from_elements_at_0_K_eV": {"O": -4.45}, "in_equilibrium_with": ["solid Ba₃(BO₃)₂ from our own calculations", "solid BaB₂O₄ from our own calculations", "solid BaB₆ from the Materials Project"], "adds_to_formation_energy_eV": 3.34}, "unpaired_electrons": {"+1": 1, "0": 0, "-1": 1, "-2": 0}, "capture_of_a_carrier": {"charge_before": -1, "captures": "electron", "zero_phonon_line_eV": 3.69, "relaxation_energy_eV": 1.63, "mean_phonon_energy_meV": 82, "huang_rhys_factor": 19.8, "classical_barrier_to_nonradiative_capture_eV": 0.65, "emission_peak_if_radiative_eV": 2.06, "emission_width_at_300_K_eV": 0.9}}, "structure": {"cell": {"a": 12.593, "c": 9.005}, "sites": [["Ba", "18f", 0.0377, 0.4717, 0.3012], ["Al", "3a", 0, 0, 0], ["Al", "3b", 0, 0, 0.5], ["B", "18f", 0.051, 0.173, 0.2333], ["O", "18f", 0.0153, 0.2562, 0.1935], ["O", "18f", 0.0268, 0.8914, 0.1315], ["O", "18f", 0.044, 0.1422, 0.3821]], "relaxed_in": "r²SCAN", "starting_structure": "a guess, made by putting other elements into another crystal's structure, and relaxing or resizing it with learned potentials"}, "ground_state": {"method": "r²SCAN", "program": "our DFT code", "energy_above_hull_meV_per_atom": 2, "magnetic_order": "none"}, "notes_on_the_results": {"notes": ["Aligned by the mean electrostatic potential, HSE06's valence-band top lies 0.86 eV below r²SCAN's, and its conduction-band bottom 0.23 eV above r²SCAN's, whose gap is 5.25 eV with the supercell's settings. Unless it is said below, a deep level stays put while those edges move, so its depth changes by that edge's shift.", "The formation energies and levels are from single points in our DFT code with r²SCAN, at the same k-point, on the structures that VASP relaxed: the perfect cell's and the defect's at charges of +2, +1, 0, −1 and −2. The elements' energies are our DFT code's too, as the chemical potentials are. The structures, the spins, the orbitals that decide which states count and the relaxation that follows a capture are VASP's. So are r²SCAN's own gap and band edges above, and the energy by which the perfect crystal traps a carrier, which therefore compares only roughly with the energies here.", "At a charge of −2, it has 1 B at 1.45 Å. At a charge of −1, with one unpaired electron and 90% of the atoms' spin on two O, it has 1 B at 1.51 Å. At a charge of 0, it has 1 O at 1.48 Å. At a charge of +1, with one unpaired electron and 77% of the atoms' spin on two O, it has 1 O at 1.33 Å and 1 B at 1.60 Å, and one B atom has moved 0.8 Å off its site.", "These energies put the crystal 2 meV per atom above its competing phases of other formulas, which is within the functional's error, so it is taken as level with them, which narrows the chemical potentials' range or fixes them. From its element at 0 K, whatever else that would form, it costs 1.10 eV less.", "At a charge of −1 the defect can capture an electron from the conduction-band bottom, which frees 3.69 eV. The atoms then move, by 3.1 amu^½ Å in mass-weighted distance, and give 1.63 eV to phonons, so the emission peaks at 2.06 eV. Of that relaxation, 0.30 eV is the correction for the cell's size, mostly for the ions' polarisation beyond it. The motion and its forces are only those within the cell. By the forces that set off that motion, the phonons' mean energy is 82 meV, and so the Huang–Rhys factor is 20. That makes the band 0.86 eV wide at half its height in the cold, and 0.90 eV at 300 K. The two states' parabolas cross 0.65 eV up, which is the classical barrier to capture without light. Any error in HSE06's gap passes into these energies. Stiff modes rule the phonons' mean energy, so the Huang–Rhys factor is a lower bound. The electron is taken from its band's edge, though by this method it first traps itself in this crystal, by 0.78 eV, which would lower the zero-phonon line by as much. In our tests in GaN, this method's emission peaks were 0.15 to 0.9 eV too low.", "With the Fermi level at the valence-band top, the formation energy is 2.87 eV at a charge of +2. By these runs that charge is never stable, and in a larger cell the defect may not keep it.", "O₂ is taken as no richer than at 1000 K and 1 bar, and all else is at 0 K. With the Fermi level less than 2.58 eV below the conduction-band bottom its energy is below zero, so it would form until it had pushed the Fermi level back.", "Each charge's spin was chosen at a k-point that splits degenerate levels, and in PBEsol unless another came close there, so a higher one may be the true one. Only its likeliest places were calculated, so a lower one may have been missed. Only the nearest neighbours are listed, so longer bonds may be left out. HSE06 often makes so wide a gap too narrow, by a few tenths of an eV or, in the widest, by over 2 eV, so levels may lie further from one edge or both than is given, and one just inside the true gap may be missed. The edges' error also passes into the formation energies of charged states, and of those with a shallow or localised carrier."]}, "run_times": {"this_property": ["Our DFT code, r²SCAN single point (32 atoms, 3×3×3 k-mesh): 16 s on 4 vCPUs (AMD EPYC).", "Our DFT code, HSE06 single point with band energies (32 atoms, 3×3×3 k-mesh, bands at 1 k-point): 84 s on 16 vCPUs (AMD EPYC).", "Our DFT code, r²SCAN single point with band energies (32 atoms, 54 k-points, bands at 4 k-points): 10 s on 16 vCPUs (AMD EPYC).", "Our DFT code, r²SCAN DFPT Γ-point phonons, permittivity and Born charges with their ground state (32 atoms, 3×3×3 k-mesh, further k-points of its own for the field's response): 43 s on 16 vCPUs (AMD EPYC).", "pydefect, finite-size charge corrections, 18 runs: 2 s each on 4 vCPUs, summing to 36 s.", "Our DFT code, r²SCAN single point, 6 runs (1 k-point): from 51 s (129 atoms) to 3.6 min (129 atoms, spin-polarised, charged cell) on 4 vCPUs (Intel Xeon), summing to 13 min.", "Its runs, timed or not, include those on the perfect crystal, and any on an element, but not those behind its hull of competing phases."]}}